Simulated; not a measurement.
{"formula": "TiSi", "space_group": "Pnma", "property": "relaxed structure and ground state", "method": {"name": "PBE", "program": "VASP 6.6.1", "in_general": "The crystal is relaxed with density functional theory in VASP, a plane-wave PAW code, using PBE, a GGA functional, with spin. DFT starts from a learned potential's guess (PET-MAD or PET-OMat) where that lies near the starting structure, and from the starting structure too where the guess goes far. A few collinear magnetic orders are tried wherever a moment survives, and the relaxation keeps the starting symmetry unless such an order lowers it. All this is at 0 K, for perfectly ordered crystals, without zero-point energy, spin–orbit coupling, a Hubbard U or long-range dispersion forces. VASP gives the energies, forces and stresses, and our own optimiser moves the atoms and the cell, with the stress corrected for the finite cutoff."}, "structure": {"cell": {"a": 6.536, "b": 3.645, "c": 5.01}, "sites": [["Ti", "4c", 0.176, 0.25, 0.1285], ["Si", "4c", 0.0441, 0.25, 0.6459]], "relaxed_in": "PBE", "starting_structure": "a calculated one from the Materials Project", "before_relaxation": {"space_group": "Pnma", "cell": {"a": 6.512, "b": 3.632, "c": 4.993}, "sites": [["Ti", "4c", 0.1757, 0.25, 0.1282], ["Si", "4c", 0.0439, 0.25, 0.6446]]}}, "values": {"volume_Å3_per_atom": 14.92, "density_g_per_cm3": 4.23, "formation_energy_eV_per_atom": -0.774, "band_gap_eV": 0.0, "magnetic_order": "none"}, "notes_on_the_results": {"notes": ["Relaxed TiSi: space group Pnma, 8 atoms in the primitive cell, 14.92 Å³ per atom, 4.23 g/cm³", "Neighbours: Ti has 7 Si at 2.57 to 2.77 Å and 8 Ti (2 at 3.21, 4 at 3.25 and 2 at 3.49 Å). Si has 2 Si at 2.41 Å and 7 Ti at 2.57 to 2.77 Å.", "Formation energy: −0.774 eV per atom, from hcp Ti (space group P6_3/mmc) and Si (space group Fd-3m).", "Magnetism: no moments. No lower state came from starting with parallel spins.", "Band gap (PBE): none, as the valence and conduction bands overlap, by at least 0.39 eV. The density of states at the Fermi level, averaged over about 0.1 eV, is 0.27 per eV per atom."]}, "run_times": {"this_calculation": ["VASP, PBE single point, 4 runs (8 atoms): from 17 s (200 k-points, light settings) to 65 s (200 k-points, spin-polarised, light settings) on 16 vCPUs, summing to 2.6 min.", "The learned potential PET-OMat, finite-difference Hessian to precondition DFT's relaxation (8 atoms): 8 s on 4 vCPUs (Intel Xeon).", "VASP, PBE relaxation (8 atoms, 168 k-points, 3 steps): 52 s on 16 vCPUs (AMD EPYC).", "VASP, PBE single point with band energies (8 atoms, 360 k-points, bands at 857 k-points): 9.8 min on 16 vCPUs (AMD EPYC).", "Together these used 3.6 vCPU-hours."]}}